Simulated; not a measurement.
{"formula": "Sr3Mn2O8", "space_group": "R-3m", "property": "surface energy and band edges", "of": {"face": "(0 0 0 1)", "terminations": ["Sr, with 3 O at 0.55 Å beneath it as cut", "Sr, with 3 O at 0.55 Å beneath it as cut"]}, "method": {"name": "r²SCAN+U (U = 1.7 eV on Mn) on a slab, with HSE06 for the band edges that are marked so", "program": "dft", "known_error": "Magnets with a gap are untested, and on ten faces of other crystals ionisation energies were on average 0.8 eV too low in r²SCAN and 0.4 eV off in HSE06, and up to 1.7 and 1.1 too low. No slab in those tests had a U."}, "notes": ["The slab was started in the crystal's magnetic order, and no other was tried at the face.", "The band edges are the crystal's own, and leave out the face's states in the gap, which either side may hold.", "The moments are sizes, for each element's outermost atoms, however deep those lie. Each is within a sphere whose radius is about 0.4 of its atom's shortest bond, so a change in that bond at the face changes the value by that alone.", "The cut breaks 22.7 Sr–O (2.63 Å) bonds per nm², for the two new faces together.", "The slab's two sides end in the same planes, but their atoms may lie differently, so its energy and stress are their means, and any pair of numbers has one for each.", "In the slab's middle, the orbitals that have a U started from the crystal's own filling. Near its faces they went on from a thinner slab's, which had started from that too. The free atoms were slightly shaken. The outer ions' other fillings weren't searched, and one may lie lower.", "The slab is bare and stoichiometric. A learned potential (PET-OMat) chose its cut and starting positions, from which r²SCAN+U relaxed it, with its middle held. A reconstruction may have been missed.", "The remaining notes are on the crystal's structure and ground state.", "In our tests on oxides, the gap in r²SCAN with a U missed measured ones by 0.5 eV on average, and was about as often too wide as too narrow.", "r²SCAN+U can choose the wrong magnetic order, or give one to a crystal that really has none."], "caution": "Some of these results are doubtful; see the notes after them.", "values": {"mean_surface_energy_J_per_m2": 0.68, "ionisation_energy_eV": [3.75, 3.7], "electron_affinity_eV": [1.52, 1.46], "ionisation_energy_hse06_eV": [4.7, 4.65], "electron_affinity_hse06_eV": [1.07, 1.02], "filled_surface_states_above_valence_top_eV": 0.17, "mean_tensile_surface_stress_averaged_over_directions_N_per_m": 0.1, "outer_atoms_move_out_from_slab_middle_A": [{"Sr": -0.18}, {"Sr": -0.17}], "moment_within_spheres_of_topmost_atoms_μB": [{"Mn": 1.55}, {"Mn": 1.54}], "their_moment_within_spheres_in_the_crystal_μB": [{"Mn": 1.52}, {"Mn": 1.52}]}, "structure": {"cell": {"a": 5.523, "c": 20.246}, "sites": [["Sr", "3a", 0, 0, 0], ["Sr", "6c", 0, 0, 0.2044], ["Mn", "6c", 0, 0, 0.4062], ["O", "6c", 0, 0, 0.3238], ["O", "18h", 0.1661, 0.8339, 0.5651]], "relaxed_in": "r²SCAN+U (U = 1.7 eV on Mn)", "starting_structure": "a guess, made by putting other elements into another crystal's structure, and relaxing or resizing it with learned potentials", "slab": {"atoms": 78, "thickness_A": 20.2, "surface_cell": {"a": 5.52, "b": 9.57, "gamma": 90.0}}}, "ground_state": {"method": "r²SCAN+U", "program": "dft", "energy_above_hull_meV_per_atom": 30, "magnetic_order": "antiferromagnetic"}, "notes_on_the_results": {"notes": ["In HSE06 the crystal and the slab may have their open shells in different states, so its band edges are less sure.", "The surface stress isn't converged with thickness: a thinner slab gives 0.6 N/m."]}, "run_times": {"this_property": ["The learned potential PET-OMat, first guess at the structure, which DFT may not use (26 atoms): 8 s on 4 vCPUs (Intel Xeon).", "The learned potential PET-OMat, screening and relaxations of candidate slabs, 4 runs: from 3.4 min (at most 96 atoms, 1 face) to 11 min (at most 200 atoms, 7 faces) on 16 vCPUs, summing to 29 min.", "r²SCAN+U relaxation in a fixed cell, 9 runs (spin-polarised): from 31 s (26 atoms, 32 k-points, 5 steps) to 5.3 min (130 atoms, 6 k-points, cell with vacuum, 7 steps) on 16 vCPUs, summing to 18 min.", "r²SCAN+U single point, 12 runs (spin-polarised): from 6 s (26 atoms, 48 k-points) to 2.7 min (130 atoms, 6 k-points, cell with vacuum) on 16 vCPUs, summing to 11 min.", "r²SCAN+U single point with band energies, 4 runs (spin-polarised): from 6 s (26 atoms, 30 k-points, bands at 1 k-point) to 11 min (130 atoms, 6 k-points, bands at 17 k-points, cell with vacuum) on 16 vCPUs (AMD EPYC), summing to 18 min.", "HSE06 single point with band energies (26 atoms, 30 k-points, bands at 6 k-points, spin-polarised): 60 s on 16 vCPUs (AMD EPYC).", "HSE06 single point, 2 runs (52 atoms, 6 k-points, spin-polarised, cell with vacuum): 55 to 63 min each on 16 vCPUs (AMD EPYC).", "HSE06 single point (78 atoms, 4 k-points, spin-polarised, cell with vacuum): 2.4 h on 32 vCPUs (AMD EPYC).", "Together these used 128 vCPU-hours.", "These runs were for 3 cuts of its faces together."]}}